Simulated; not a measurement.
{"formula": "C8H8CuN14O4", "space_group": "P2_1/c", "property": "effective masses", "method": {"name": "r²SCAN+rVV10 without spin–orbit coupling or phonons, as the bare bands' conductivity masses, averaged over each edge's carriers at 300 K", "program": "The DFT code and BoltzTraP2 26.3.1"}, "notes": ["A carrier's mass is the harmonic mean over directions.", "The distance to the next band is the least at one k-point, among the states within 0.1 eV of the edge.", "The moments are held in their order, which a real crystal may have lost at 300 K. Another order, even of nearly the same energy, can halve or double a heavy mass.", "Values are capped at 50 mₑ. A heavier mass is only rough, and the interpolation's noise can make it far too light.", "Coordinates of k are in the reciprocal axes of the conventional cell.", "The remaining notes are on the crystal's structure and ground state.", "r²SCAN binds monovalent Cu in oxides too weakly against divalent Cu and the metal, by about 0.1 eV for each Cu atom in our test against measurement. So it makes Cu₂O unstable against CuO and Cu, though the real one is stable.", "Without a U, the gap in r²SCAN+rVV10 of a compound with moments on an open d shell can be several times too narrow.", "r²SCAN+rVV10 can choose the wrong magnetic order, or give one to a crystal that really has none."], "caution": "Some of these results are doubtful; see the notes after them.", "values": {"electron_mass_mₑ": "over 50", "electron_masses_by_direction_mₑ": {"along b": "over 50", "along a": "over 50", "normal to the ab plane": "over 50"}, "electron_density_of_states_mass_mₑ": 20, "effective_density_of_conduction_states_at_300_K_per_cm3": 2.2e+21, "conduction_bottom_at": "zone-boundary point k = (0.5, 0, −0.5)", "distance_to_the_next_conduction_band_of_its_spin_eV": 1.55, "hole_mass_mₑ": "over 50", "hole_masses_by_direction_mₑ": {"along b": 23, "at 11° from a": "over 50", "at 11° from the normal to the ab plane": "over 50"}, "hole_density_of_states_mass_mₑ": 17, "effective_density_of_valence_states_at_300_K_per_cm3": 1.7e+21, "valence_top_at": "zone-boundary point k = (0, 0.5, 0)", "distance_to_the_next_valence_band_of_its_spin_eV": 0.18}, "structure": {"cell": {"a": 6.098, "b": 13.949, "c": 8.56, "beta": 102.18}, "sites": [["Cu", "2a", 0, 0, 0], ["C", "4e", 0.0596, 0.2003, 0.9999], ["C", "4e", 0.1208, 0.6852, 0.4175], ["C", "4e", 0.238, 0.51, 0.8965], ["C", "4e", 0.3489, 0.5942, 0.3319], ["O", "4e", 0.2337, 0.0287, 0.2681], ["O", "4e", 0.2401, 0.0361, 0.5305], ["N", "4e", 0.1321, 0.1207, 0.9387], ["N", "4e", 0.172, 0.224, 0.4656], ["N", "4e", 0.1887, 0.5921, 0.4145], ["N", "4e", 0.2317, 0.7442, 0.3423], ["N", "4e", 0.2915, 0.1476, 0.864], ["N", "4e", 0.3145, 0.2403, 0.8799], ["N", "4e", 0.3753, 0.6846, 0.2886], ["H", "4e", 0.2164, 0.1074, 0.5089], ["H", "4e", 0.2426, 0.5882, 0.9115], ["H", "4e", 0.444, 0.5341, 0.3031], ["H", "4e", 0.4902, 0.7106, 0.2239]], "relaxed_in": "r²SCAN+rVV10", "starting_structure": "a measured one from the Crystallography Open Database"}, "ground_state": {"method": "r²SCAN+rVV10", "program": "dft", "energy_above_hull_meV_per_atom": 261, "magnetic_order": "antiferromagnetic", "kind_of_order_is_decided_in_this_method": false}, "notes_on_the_results": {"notes": ["The conduction band comes within 0.02 eV of its bottom at the zone-boundary point k = (0.5, 0.5, −0.5) too.", "Electrons, whose edge lies at the zone-boundary point k = (0.5, 0, −0.5): 500 mₑ along b, 1400 along a and 22000 normal to the ab plane, with a harmonic mean of 1100. Their band comes within 0.02 eV of that edge at the zone-boundary point k = (0.5, 0.5, −0.5), where the gap counts as direct. Their density-of-states mass, with all bands and valleys, is 19.8 mₑ. At the edge's own wavevector, the next band of its spin lies 1.64 eV higher. Among the states within 0.1 eV of the edge, that vertical distance falls to about 1.55 eV.", "The valence band comes within 0.02 eV of its top at the zone-boundary point k = (0.5, 0.5, −0.5) too.", "Holes, whose edge lies at the zone-boundary point k = (0, 0.5, 0): 23.2 mₑ along b, 280 at 11° from a and 1500 at 11° from the normal to the ab plane, with a harmonic mean of 63. Their band comes within 0.02 eV of that edge at the zone-boundary point k = (0.5, 0.5, −0.5), where the gap counts as direct. Their density-of-states mass, with all bands and valleys, is 16.9 mₑ. At the edge's own wavevector, the next band of its spin lies 0.24 eV lower. Among the states within 0.1 eV of the edge, that vertical distance falls to about 0.18 eV.", "HSE06 puts the conduction bottom at Γ, so the electrons' masses may differ from these.", "HSE06 puts the valence top at Γ, so the holes' masses may differ from these.", "The gap of these bands, 2.02 eV, is well under HSE06's, 4.40, but HSE06 can overstate the gaps of such compounds, so either may be the nearer.", "The remaining notes are on the crystal's structure and ground state.", "Its volume ends 6% smaller than in the measured structure from which it began. The calculation leaves out thermal and zero-point expansion.", "The magnetic order is undecided, since the lowest states are too close to rank with confidence.", "The gap depends on the order: in r²SCAN+rVV10 and on the same k-points, another state, with a net moment of 1.0 μB per formula unit, has a gap that is 0.08 eV narrower."], "on_the_method": {"known_error": "We have no test on magnets or on crystals of molecules or on bands as narrow as its electrons' and holes', whose masses depend strongly on the functional, and whose real carriers often hop as small polarons."}}, "run_times": {"this_property": ["r²SCAN+rVV10 single point with band energies, 4 runs (70 atoms, 72 k-points, spin-polarised): from 95 s (bands at 42 k-points) to 4.6 min (bands at 320 k-points) on 16 vCPUs (Intel Xeon), summing to 12 min.", "BoltzTraP2, band interpolation and Boltzmann transport (70 atoms, 6 bands, 42 irreducible k-points): 3 s on 4 vCPUs (AMD EPYC).", "Together these used 3.3 vCPU-hours."]}}